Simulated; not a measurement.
{"formula": "Li3DySb2", "space_group": "P-3m1", "property": "Seebeck coefficient against doping and temperature", "of": {"carriers": "electrons"}, "method": {"name": "Boltzmann equation at a constant relaxation time, on r²SCAN's bands with spin–orbit coupling", "program": "VASP 6.6.1 and BoltzTraP2 26.3.1", "known_error": "In our tests on six undoped semimetals at 300 K, it had the wrong sign in four, and missed the measured coefficients by 9 to 177 μV/K. In later tests with our DFT code on ScAs and WSi₂, whose bands overlap by over 1 eV, it had the right signs, and missed their small coefficients by up to 7 μV/K. Our only test on a doped crystal whose bands overlap by over 0.1 eV in r²SCAN was Cu₃SbSe₄, which is really a semiconductor, and there it missed measured coefficients by up to 340 μV/K."}, "notes": ["The bands are VASP's, with its own PAW files, since our DFT code can't give spin–orbit coupling with the PAW files that we made to hold 4f in the core. So their gap without the coupling can differ from the ground state's.", "BoltzTraP2 interpolated the bands from 316 k-points that symmetry leaves distinct, and misses further points near the edges by about 1 meV.", "Each mass is that of one parabolic band with as many electrons and the same conductivity or Seebeck coefficient. Those are of the electrons alone, and count the undoped crystal's own among them.", "The values without an axis are for grains of all orientations side by side.", "While one sign of carrier conducts, the coefficient depends on how the relaxation time changes with energy, and not on its length. The second set of values has scattering in proportion to the density of states, which in doped crystals missed measurements by more, nearly always falling short, and sometimes had the wrong sign. Among undoped semimetals it had the measured sign in CoSi, NbP, NbAs, TaAs and ScAs, but on r²SCAN's bands not in Fe₂VAl.", "Doping only moves the Fermi level in the static crystal's bands, which is crude at 10²¹ per cm³. Phonon drag and polarons are left out, and whether the crystal can be so doped or so heated isn't calculated.", "The remaining notes are on the crystal's structure and ground state.", "Dy is calculated as trivalent, with its 4f electrons held in the core, so their moment and levels are left out. Its PAW file is pslibrary's, regenerated with an added f projector that was set by agreement with VASP.", "The ground state's values with spin–orbit coupling are our DFT code's without it, plus the changes that VASP finds in r²SCAN, since our DFT code can't add it with our PAW files that hold 4f electrons in the core."], "caution": "Some of these results are doubtful; see the notes after them.", "structure": {"cell": {"a": 4.527, "c": 7.172}, "sites": [["Li", "1a", 0, 0, 0], ["Li", "2d", "1/3", "2/3", 0.1475], ["Dy", "1b", 0, 0, 0.5], ["Sb", "2d", "1/3", "2/3", 0.7479]], "relaxed_in": "r²SCAN", "starting_structure": "a calculated one from the Materials Project"}, "values": {"net_doping_per_cm3": [1e+18, 1e+19, 1e+20, 1e+21], "seebeck_coefficient_microvolt_per_K": {"300 K": [-38, -53, -88, -41], "600 K": [-36, -48, -115, -79], "900 K": [-32, -40, -107, -110]}, "seebeck_coefficient_with_scattering_by_density_of_states_microvolt_per_K": {"300 K": [61, 56, -19, -3], "600 K": [56, 56, 26, -21], "900 K": [52, 52, 41, -33]}, "seebeck_coefficient_by_axis_microvolt_per_K": {"a": {"300 K": [-105, -114, -104, -45], "600 K": [-112, -124, -156, -86], "900 K": [-103, -113, -165, -119]}, "c": {"300 K": [32, 22, -43, -14], "600 K": [54, 48, -15, -31], "900 K": [66, 63, 25, -43]}}, "conductivity_over_relaxation_time_1e18_per_ohm_m_s": {"300 K": [4.7, 4.9, 9.4, 60], "600 K": [7.5, 7.6, 11, 59], "900 K": [11, 11, 13, 57]}, "conductivity_over_relaxation_time_by_axis_1e18_per_ohm_m_s": {"a": {"300 K": [3.6, 4.1, 10, 77], "600 K": [6.1, 6.4, 11, 77], "900 K": [9.8, 10, 14, 76]}, "c": {"300 K": [6.8, 6.6, 7.4, 25], "600 K": [10, 10, 9.4, 23], "900 K": [14, 14, 12, 21]}}, "undoped_seebeck_coefficient_microvolt_per_K": {"300 K": -37, "600 K": -34, "900 K": -31}, "undoped_seebeck_coefficient_with_scattering_by_density_of_states_microvolt_per_K": {"300 K": 62, "600 K": 57, "900 K": 52}, "undoped_seebeck_coefficient_by_axis_microvolt_per_K": {"a": {"300 K": -103, "600 K": -111, "900 K": -102}, "c": {"300 K": 33, "600 K": 54, "900 K": 66}}, "undoped_conductivity_over_relaxation_time_1e18_per_ohm_m_s": {"300 K": 4.6, "600 K": 7.5, "900 K": 11}, "undoped_conductivity_over_relaxation_time_by_axis_1e18_per_ohm_m_s": {"a": {"300 K": 3.6, "600 K": 6.0, "900 K": 9.8}, "c": {"300 K": 6.8, "600 K": 10, "900 K": 14}}, "undoped_carriers_of_each_sign_per_cm3": {"300 K": 2.3e+19, "600 K": 4.1e+19, "900 K": 6.9e+19}, "fermi_level_above_the_conduction_band_bottom_eV": {"300 K": [0.01, 0.02, 0.08, 0.31], "600 K": [-0.02, -0.01, 0.06, 0.29], "900 K": [-0.04, -0.04, 0.02, 0.27]}, "conductivity_mass_in_electron_masses": {"300 K": [0.33, 0.33, 0.35, 0.47], "600 K": [0.37, 0.37, 0.38, 0.48], "900 K": [0.41, 0.41, 0.42, 0.49]}, "seebeck_mass_in_electron_masses": {"300 K": [0.9, 0.91, 0.93, 1.4], "600 K": [0.98, 0.98, 1.0, 1.4], "900 K": [1.1, 1.1, 1.1, 1.4]}, "highest_power_factor_over_relaxation_time_1e10_W_per_m_K2_s": {"300 K": 9.9, "600 K": 37, "900 K": 69}, "doping_at_that_power_factor_per_cm3": {"300 K": 1e+21, "600 K": 1e+21, "900 K": 1e+21}, "seebeck_coefficient_at_that_power_factor_microvolt_per_K": {"300 K": -41, "600 K": -79, "900 K": -110}, "with_a_coefficient_of_at_least_100_microvolt_per_K": {"highest_power_factor_over_relaxation_time_1e10_W_per_m_K2_s": {"600 K": 32}, "doping_at_that_power_factor_per_cm3": {"600 K": 5e+20}, "seebeck_coefficient_at_that_power_factor_microvolt_per_K": {"600 K": -100}}, "overlap_of_these_bands_eV": 0.11}, "ground_state": {"method": "r²SCAN", "program": "our DFT code", "energy_above_hull_meV_per_atom": 0, "magnetic_order_without_4f_moments": "none"}, "notes_on_the_results": {"notes": ["The undoped crystal's own electrons and holes change the coefficient by 10 μV/K or more up to 10²⁰ per cm³ at 300 K, up to 10²⁰ at 600 K and up to 10²⁰ at 900 K, and the second set's often at heavier doping and lower temperature too. Those values hang on the overlap, and on giving electrons and holes the same relaxation time. r²SCAN can close a real gap. In our DFT code and without spin–orbit coupling, HSE06 gives these bands a gap of 0.12 eV.", "The bands have an overlap of 0.11 eV, against a gap or overlap of under 0.05 eV without spin–orbit coupling. A narrow gap or an overlap can change much with the method, and these results with it. The 4f electrons of Dy are held in the core. That leaves out their moments, which would scatter the carriers, and their levels, which may lie in the gap and trap them.", "Within 0.3 eV of their bottom, the conduction bands have minima at L (3 valleys). Valleys with a barrier of under 15 meV between them count as one.", "If the real crystal has a gap, even HSE06 may leave it too narrow or closed, since the structure was relaxed without one, which can move the bonds that set it.", "The undoped values hang on the overlap, and the coefficient above all on the assumption that electrons and holes have the same relaxation time. At 300, 600 and 900 K the two sets disagree even in its sign, so the bands alone don't settle it.", "The highest power factor is sought among the dopings of 10¹⁷ to 10²¹ per cm³ that give the coefficient the carriers' own sign, and leave the Fermi level within 0.5 eV of the overlap. At 300, 600 and 900 K it is still rising at one of those limits. At 300 and 600 K its coefficient is under 100 μV/K in size, so the carriers' own conduction of heat would leave a poor thermoelectric.", "The remaining notes are on the crystal's structure and ground state.", "The ground state's bands, in r²SCAN, touch or overlap only slightly, and that functional can close a real gap."]}, "run_times": {"this_property": ["VASP, r²SCAN single point, 3 runs (6 atoms): from 57 s (48 k-points, light settings) to 3.9 min (450 k-points) on 4 vCPUs (AMD EPYC), summing to 7.3 min.", "VASP, r²SCAN single point with band energies (6 atoms, 240 k-points, bands at 466 k-points): 19 min on 4 vCPUs (AMD EPYC).", "VASP, r²SCAN+SOC single point with band energies, 4 runs (6 atoms, 196 k-points): from 7.7 min (bands at 50 k-points) to 16 min (bands at 156 k-points) on 16 vCPUs, summing to 43 min.", "BoltzTraP2, band interpolation and Boltzmann transport (6 atoms, 6 bands, 316 irreducible k-points): 34 s on 4 vCPUs (AMD EPYC).", "BoltzTraP2, band interpolation and search for valleys (6 atoms, 6 bands, 316 irreducible k-points): 26 s on 4 vCPUs (AMD EPYC).", "Together these used 13 vCPU-hours."]}}